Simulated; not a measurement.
{"formula": "ZnInAlS4", "space_group": "I-4", "property": "second-order optical susceptibility", "method": {"name": "r²SCAN perturbation theory to third order, for the electrons at low frequency with the ions held", "program": "The DFT code, with our own scripts for the figures over directions", "known_error": "In our tests on 17 crystals with gaps over 1.5 eV in r²SCAN, a main entry was typically 15% from the one measured with infrared light and at worst 3 times it, in NaNO₂, and small entries were far rougher."}, "notes": ["The response has local fields but no excitons, and keeps r²SCAN's own gap, which is about 2.6 eV on its k-mesh, though a mesh can miss the band edges.", "d is half of χ⁽²⁾, in Voigt's notation with x, y and z along a, b and c. Symmetry, and Kleinman's at low frequency, gives the entries that aren't listed, and all change sign in the inverted crystal.", "A powder's d is Kurtz and Perry's root mean square over orientations, which ignores phase matching. The largest d is a size, without its sign.", "Miller's ratio is the powder's d over the cube of the mean linear susceptibility.", "The remaining notes are on the crystal's structure and ground state.", "The gap in r²SCAN is typically 20 to 30% too narrow, by our tests."], "structure": {"cell": {"a": 5.389, "c": 10.817}, "sites": [["Zn", "2a", 0, 0, 0], ["In", "2c", 0, 0.5, 0.25], ["Al", "2d", 0, 0.5, 0.75], ["S", "8g", 0.2275, 0.2624, 0.6196]], "relaxed_in": "r²SCAN", "starting_structure": "a calculated one from the Alexandria database"}, "values": {"powder_d_pm_per_V": 9.35, "largest_d_with_pump_and_harmonic_polarised_alike_pm_per_V": 12.8, "light_polarised_for_that_d": "at θ = 55° from z and φ = 39° from x", "d_pm_per_V": {"d14": 10.8, "d31": 2.37}, "refractive_indices_for_light_polarised": {"across c": 2.273, "along c": 2.243}, "miller_ratio_pm_per_V": 0.134}, "ground_state": {"method": "r²SCAN", "program": "dft", "energy_above_hull_meV_per_atom": 9, "magnetic_order": "none"}, "run_times": {"this_property": ["r²SCAN DFPT Raman tensors and χ⁽²⁾ with their ground state (7 atoms, 5×5×5 k-mesh, 6×6×6 k-mesh for the density and further k-points of its own for the field's response): 5.8 min on 16 vCPUs (Intel Xeon)."]}}